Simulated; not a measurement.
{"formula": "YTiNbO6", "space_group": "P2_1/c", "property": "electric field gradients and quadrupole couplings", "method": {"name": "r²SCAN", "program": "dft", "known_error": "In our tests on 74 crystals, 83 quadrupole couplings of various elements lay typically 10% from the measured ones, and within 25% four times in five, though small ones can be far off."}, "notes": ["The gradients are for atoms at rest. Vzz is the tensor's principal value of largest size. A coupling is the size of eQVzz/h, for the isotope's tabulated quadrupole moment Q (Stone, IAEA, INDC(NDS)-0833, 2021). A site's number counts its element's sites in the structure's order.", "The remaining notes are on the crystal's structure and ground state.", "In a wide-gap oxide of Ti, V, Nb, Ta, Mo or W, the gap in r²SCAN is typically 0 to 15% below the measured edge of absorption, by our tests."], "caution": "Some of these results are doubtful; see the notes after them.", "structure": {"cell": {"a": 5.179, "b": 14.642, "c": 5.572, "beta": 90.56}, "sites": [["Y", "4e", 0.2441, 0.0002, 0.2366], ["Ti", "4e", 0.1861, 0.6643, 0.1893], ["Nb", "4e", 0.3214, 0.1692, 0.6829], ["O", "4e", 0.0362, 0.0926, 0.5567], ["O", "4e", 0.0841, 0.5868, 0.4122], ["O", "4e", 0.1428, 0.2401, 0.3606], ["O", "4e", 0.3592, 0.7577, 0.3663], ["O", "4e", 0.4169, 0.0852, 0.9092], ["O", "4e", 0.4638, 0.5924, 0.0668]], "relaxed_in": "r²SCAN", "starting_structure": "a calculated one from the Materials Project"}, "values": {"sites": {"Y": {"Vzz_1e21_V_per_m2": -3.81, "asymmetry": 0.73}, "Ti": {"Vzz_1e21_V_per_m2": -3.12, "asymmetry": 0.55, "isotope": "49Ti", "quadrupole_coupling_size_MHz": 18.6, "highest_NQR_line_MHz": 3.86}, "Nb": {"Vzz_1e21_V_per_m2": 7.71, "asymmetry": 0.9, "Vzz_axis": "at 37° to its shortest bond (to O)", "isotope": "93Nb", "quadrupole_coupling_size_MHz": 59.7, "highest_NQR_line_MHz": 9.26}, "O1": {"Vzz_1e21_V_per_m2": 1.83, "asymmetry": 0.42, "isotope": "17O", "quadrupole_coupling_size_MHz": 1.13, "highest_NQR_line_MHz": 0.328}, "O2": {"Vzz_1e21_V_per_m2": 0.9, "asymmetry": 0.61, "isotope": "17O", "quadrupole_coupling_size_MHz": 0.558, "highest_NQR_line_MHz": 0.158}, "O3": {"Vzz_1e21_V_per_m2": -2.45, "asymmetry": 0.57, "isotope": "17O", "quadrupole_coupling_size_MHz": 1.52, "highest_NQR_line_MHz": 0.431}, "O4": {"Vzz_1e21_V_per_m2": 2.74, "asymmetry": 0.8, "isotope": "17O", "quadrupole_coupling_size_MHz": 1.7, "highest_NQR_line_MHz": 0.464}, "O5": {"Vzz_1e21_V_per_m2": 1.12, "asymmetry": 0.07, "isotope": "17O", "quadrupole_coupling_size_MHz": 0.696, "highest_NQR_line_MHz": 0.209}, "O6": {"Vzz_1e21_V_per_m2": 1.36, "asymmetry": 0.85, "isotope": "17O", "quadrupole_coupling_size_MHz": 0.84, "highest_NQR_line_MHz": 0.228}}}, "ground_state": {"method": "r²SCAN", "program": "dft", "energy_above_hull_meV_per_atom": 7, "magnetic_order": "none"}, "notes_on_the_results": {"notes": ["By Löwdin's projections, Nb's d orbitals hold 3.03 electrons, and dxy + dx²−y² − (dxz + dyz)/2 − dz² is +0.02, with z along the axis of Vzz. These counts move charge from anions to cations, so they compare only between sites with like neighbours, and to about 0.03 electron. A positive imbalance makes Vzz more positive, but uneven p orbitals, which aren't counted, often outweigh it.", "Where the asymmetry is near 1, Vzz's sign and axis say little."]}, "run_times": {"this_property": ["r²SCAN single point with electric field gradients (36 atoms, 100 k-points): 18 s on 16 vCPUs (AMD EPYC).", "r²SCAN single point (36 atoms, 100 k-points): 30 s on 16 vCPUs (AMD EPYC).", "Together these used 13 vCPU-minutes."]}}